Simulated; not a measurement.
{"formula": "Ti3Pd2Al2", "space_group": "R-3m", "property": "magnetic ground state among collinear orders", "method": {"name": "r²SCAN", "program": "dft", "known_error": "On metals with no moment on V to Ni or in an f shell in our tests, it told rightly whether a magnet has a net moment or is an antiferromagnet in 4 of 7, gave moments to 7 of 18 that have no magnetic order, and made weak magnets' moments several times too large. Its competing phases and elements may have used any of our builds. Put on one zero, their energies agreed within 0.13 meV per atom in nine of ten, but about one magnetic run in fifty ended in another state."}, "notes": ["The moments are spins alone, and a site's is that within a sphere whose radius is about 0.4 of its atom's shortest bond.", "A label such as Ti1 counts that element's sites, in the structure's order.", "The polarisation is averaged over about 0.1 eV.", "r²SCAN can give a metal moments that are too large, or that the real one lacks, and can choose the wrong order."], "caution": "Some of these results are doubtful; see the notes after them.", "values": {"magnetic_order": "ferromagnetic", "kind_of_order_is_decided_in_this_method": true, "net_moment_μB_per_formula_unit": 3.95, "magnetisation_T": 0.42, "site_moments_μB": {"Ti1": 0.63, "Ti2": 1.15, "Pd": 0.08}, "spin_polarisation_at_fermi_level_percent": 17, "list_of_orders": [{"order": "parallel spins", "energy_meV_per_magnetic_atom": 0}, {"order": "spins opposed in none of the Ti2–Ti2 pairs at 2.71 Å and half of the Ti1–Ti2 pairs at 2.79 Å", "energy_meV_per_magnetic_atom": 13.3}, {"order": "spins opposed in none of the Ti2–Ti2 pairs at 2.71 Å and all of the Ti1–Ti2 pairs at 2.79 Å", "energy_meV_per_magnetic_atom": 30}, {"order": "spins opposed in all of the Ti2–Ti2 pairs at 2.71 Å and none of the Ti1–Ti2 pairs at 2.79 Å (0.6 μB on Ti)", "energy_meV_per_magnetic_atom": 203}]}, "structure": {"cell": {"a": 4.432, "c": 19.456}, "sites": [["Ti", "3a", 0, 0, 0], ["Ti", "6c", 0, 0, 0.1436], ["Pd", "6c", 0, 0, 0.2791], ["Al", "6c", 0, 0, 0.4208]], "relaxed_in": "r²SCAN", "starting_structure": "a calculated one from the Alexandria database"}, "ground_state": {"method": "r²SCAN", "program": "dft", "energy_above_hull_meV_per_atom": 32}, "notes_on_the_results": {"notes": ["By their coarse meshes of k-points, the list's energies can be several meV off.", "This is the lowest state found from 11 collinear starts. The list's distances and energies, per Ti, are from rougher runs with fewer k-points, on the structure relaxed from parallel spins. With the two compared states relaxed and with the full k-points, the best other state lies 8.9 meV per Ti higher. The list leaves out further states, from +85 up."]}}